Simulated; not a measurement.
{"formula": "Ag2CO3", "space_group": "P2_1/m", "property": "point defect", "of": {"defect": "interstitial Cu"}, "method": {"name": "HSE06 supercell at one k-point, with the atoms held where r²SCAN left them after a search in PBEsol, and corrected for its size", "program": "VASP 6.6.1, with our DFT code for the band gap and the permittivities, and pydefect 0.10.1 for the correction", "known_error": "Twelve levels of V to Ni in five semiconductors, none an oxide or halide, lay 0.2 eV too near the valence band on average and up to 0.75."}, "notes": ["Charges from +3 to −1 were calculated, in a supercell of 72 atoms whose images lie 9.8 Å apart. There, at one mean-value k-point, away from Γ, VASP relaxed ten defect structures with PBEsol, and then, with r²SCAN, the best at each charge that the defect held. A relaxation stops, often at its first step in the second functional, once it is predicted to gain under 4 meV more in the first or 8 meV in the second, and that gain is counted. One that runs out of steps may have up to 50 meV left. The size correction (after Kumagai and Oba) uses a static permittivity taken as 8.9 to 16.7 by axis. In our DFT code's perturbation theory with r²SCAN a polar vibration is too near zero in frequency to fix the permittivity, and that vibration is taken as real and very soft.", "Only its likeliest places were calculated, so a lower one may have been missed. Only the nearest neighbours are listed, so longer bonds may be left out.", "The remaining notes are on the crystal's structure and ground state.", "r²SCAN puts Cu's and Ag's filled d levels too high, so such a compound's gap is typically 0.8 to 1.5 eV too narrow, and can close."], "caution": "Some of these results are doubtful; see the notes after them.", "values": {"host_band_gap_eV": 1.88, "stable_charges": [1, -1], "transition_levels": [{"charges": "+1/-1", "above_valence_band_eV": 1.51, "below_conduction_band_eV": 0.37}]}, "structure": {"cell": {"a": 3.182, "b": 9.643, "c": 4.901, "beta": 93.57}, "sites": [["Ag", "4f", 0.2359, 0.0716, 0.2007], ["C", "2e", 0.7958, 0.25, 0.715], ["O", "2e", 0.9721, 0.25, 0.9607], ["O", "4f", 0.2915, 0.6348, 0.4066]], "relaxed_in": "r²SCAN", "starting_structure": "a measured one from the Crystallography Open Database"}, "ground_state": {"method": "r²SCAN", "program": "our DFT code", "energy_above_hull_meV_per_atom": 0, "magnetic_order": "none"}, "notes_on_the_results": {"notes": ["VASP then ran HSE06 on two of the defect's structures and on the perfect cell, with the atoms held. Those are the states that were stable in r²SCAN or might become so, with any other spin that lay lowest in PBEsol but that neither of the two could hold, and the hybrid hasn't tested any other charge. The valence-band top is the perfect cell's highest level, moved by r²SCAN's step from its k-point to the true top, and the gap of 1.9 eV is HSE06's by our DFT code.", "As the Fermi level rises through the gap, the defect's charge goes from +1 to −1. (+1/−1) lies 1.51 eV above the valence-band top and 0.37 eV below the conduction-band bottom. It takes more than one electron at once (negative U), and there the charge 0 lies 0.30 eV higher by a hydrogen-like estimate.", "Counting from the valence-band top, the study from r²SCAN's energies, in the same gap, has (+1/−1) at 1.51 eV.", "At a charge of +1, it has 2 O at 1.82 Å, and 2 Ag atoms have moved 0.8 Å away from it. At a charge of −1, it has 3 O at 2.10 to 2.15 Å, 3 Ag at 2.47 to 2.52 Å and 1 C at 2.47 Å, and 3 O atoms have moved 0.8 to 1.0 Å off their sites.", "At a charge of −1 at least one starting structure didn't settle, or rearranged the whole cell, and is left out. Where Cu has a partly filled d or f shell, its levels are less sure, since its structures and spins come from semilocal functionals, and a hybrid too can misplace such a shell."]}, "run_times": {"this_property": ["Our DFT code, r²SCAN single point (12 atoms, 56 k-points): 8 s on 4 vCPUs (Intel Xeon 6975P-C).", "Our DFT code, HSE06 single point with band energies (12 atoms, 108 k-points, bands at 5 k-points): 65 s on 16 vCPUs (AMD EPYC).", "Our DFT code, r²SCAN single point with band energies (12 atoms, 135 k-points, bands at 4 k-points): 7 s on 4 vCPUs (Intel Xeon).", "Our DFT code, r²SCAN DFPT Γ-point phonons, permittivity and Born charges with their ground state (12 atoms, 96 k-points, further k-points of its own for the field's response): 5.8 min on 4 vCPUs (Intel Xeon Platinum 8375C).", "Our DFT code, r²SCAN DFPT Γ-point phonons with their ground state (12 atoms, 432 k-points): 5 s on one H100 GPU.", "pydefect, finite-size charge corrections, 13 runs: 2 to 3 s each on 4 vCPUs (AMD EPYC), summing to 29 s.", "Its runs, timed or not, include those on the perfect crystal, and the semilocal search for the defect's structures."]}}